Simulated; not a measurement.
{"formula": "BaSrO2", "space_group": "R-3m", "property": "point defect", "of": {"defect": "La on Sr's site"}, "method": {"name": "HSE06 supercell at one k-point, with the atoms held where r²SCAN left them after a search in PBEsol, and corrected for its size", "program": "VASP 6.6.1, with our DFT code for the band gap and the permittivities, and pydefect 0.10.1 for the correction", "known_error": "Twenty donors' levels were 0.13 eV from measured ones on average, but the eight deeper than 0.1 eV were 0.3 off and the worst 1.2."}, "notes": ["Charges from +1 to −1 were calculated, in a supercell of 48 atoms whose images lie 10.0 Å apart. There, at one mean-value k-point, away from Γ, VASP relaxed nine defect structures with PBEsol, and then, with r²SCAN, the best at each charge that the defect held. A relaxation stops, often at its first step in the second functional, once it is predicted to gain under 4 meV more in the first or 8 meV in the second, and that gain is counted. One that runs out of steps may have up to 50 meV left. The size correction (after Kumagai and Oba) uses a static permittivity of 28 to 29 by axis.", "Only the nearest neighbours are listed, so longer bonds may be left out.", "The remaining notes are on the crystal's structure and ground state.", "The gap in r²SCAN is typically 20 to 30% too narrow, by our tests."], "caution": "Some of these results are doubtful; see the notes after them.", "structure": {"cell": {"a": 3.775, "c": 18.621}, "sites": [["Ba", "3a", 0, 0, 0], ["Sr", "3b", 0, 0, 0.5], ["O", "6c", 0, 0, 0.2448]], "relaxed_in": "r²SCAN", "starting_structure": "a calculated one from the Materials Project"}, "values": {"host_band_gap_eV": 4.0, "stable_charges": [1, 0], "transition_levels": [{"charges": "+1/0", "above_valence_band_eV": 4.0, "below_conduction_band_eV": 0.0, "kind": "shallow donor"}]}, "ground_state": {"method": "r²SCAN", "program": "our DFT code", "energy_above_hull_meV_per_atom": 23, "magnetic_order": "none"}, "notes_on_the_results": {"notes": ["VASP then ran HSE06 on two of the defect's structures and on the perfect cell, with the atoms held. Those are the states that were stable in r²SCAN or might become so, with any other spin that lay lowest in PBEsol but that neither of the two could hold, and the hybrid hasn't tested any other charge. The valence-band top is the perfect cell's highest level, moved by r²SCAN's step from its k-point to the true top, and the gap of 4.0 eV is HSE06's by our DFT code.", "As the Fermi level rises through the gap, the defect's charge goes from +1 to 0. (+1/0) is shallow: no deeper state of its electron was found, and a hydrogen-like model with a calculated band mass of 0.5 free-electron masses binds it by under 0.01 eV. No negative state was found to be stable in the gap.", "Counting from the valence-band top, the study from r²SCAN's energies, in the same gap, has (+1/0) shallow, under 0.01 eV from the conduction-band bottom by a hydrogen-like model.", "At a charge of +1, it has 6 O at 2.49 Å, where Sr had 6 O at 2.62 Å.", "In HSE06 some of the charge is in a band at a charge of 0, so that state is left out.", "Where La has a partly filled d or f shell, its levels are less sure, since its structures and spins come from semilocal functionals, and a hybrid too can misplace such a shell. At a charge of −1 the extra electrons spread widely from each of the search's usual starting structures that settled in PBEsol, whose conduction band lies too low. So three distorted starting structures were relaxed again at a k-point where that band lies 0.52 eV higher. None gave a settled structure with those electrons localised in the gap. A DX centre isn't ruled out.", "These further numbers aren't settled. A state at a charge of 0 isn't counted, since some of the charge is in a band. If it is counted, then by HSE06's own states, at +1 and 0, (+1/0) lies 0.03 eV inside the conduction band. The energy of so spread an electron depends on the cell. At its one k-point, the perfect crystal's lowest empty level lies 0.33 eV above the conduction-band bottom, and the electron gains up to 0.14 eV by exchange with itself.", "A shallow level's depth isn't the hybrid's own, since the model takes its mass and permittivity from the study in r²SCAN. HSE06 often makes so wide a gap too narrow, by a few tenths of an eV or, in the widest, by over 2 eV, so levels may lie further from one edge or both than is given, and one just inside the true gap may be missed.", "The remaining notes are on the crystal's structure and ground state.", "Learned potentials relaxed some other structures of this formula and put them higher, and DFT didn't calculate them, so one may still be lower."]}, "run_times": {"this_property": ["Our DFT code, r²SCAN single point (4 atoms, 108 k-points): 3 s on 4 vCPUs (Intel Xeon 6975P-C).", "Our DFT code, HSE06 single point (4 atoms, 64 k-points): 4 s on 16 vCPUs (AMD EPYC).", "Our DFT code, r²SCAN single point with band energies (4 atoms, 256 k-points, bands at 4 k-points): 4 s on 4 vCPUs (AMD EPYC 9R45).", "Our DFT code, r²SCAN DFPT Γ-point phonons, permittivity and Born charges with their ground state (4 atoms, 108 k-points, further k-points of its own for the field's response): 30 s on 4 vCPUs (Intel Xeon Platinum 8259CL).", "pydefect, finite-size charge corrections, 9 runs: 2 to 3 s each on 4 vCPUs, summing to 24 s.", "Its runs, timed or not, include those on the perfect crystal, and the semilocal search for the defect's structures."]}}